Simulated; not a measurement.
{"formula": "FeIr2Cu", "space_group": "R-3m", "property": "magnetic moments under pressure", "method": {"name": "r²SCAN, from cells of slightly less and more volume with the shape and atoms relaxed, at 0 K", "program": "dft", "known_error": "In our tests of r²SCAN on three strongly magnetic metals, the net moment's fall with pressure was within 12% of the measured one in two of them, but three times too small in YFe₂, and in 29 crystals whose d ln m/d ln V was 1 or more, another meta-GGA found no magnetic order in half, and typically differed by a factor of two in the rest."}, "notes": ["The values leave out spin–orbit coupling.", "The remaining notes are on the crystal's structure and ground state.", "r²SCAN puts the magnetic metals Cr, Fe and Co too low in energy beside many of their compounds, so one that has been made can seem unstable, most of all where that element is among its competing phases.", "r²SCAN can give a metal moments that are too large, or that the real one lacks, and can choose the wrong order."], "structure": {"cell": {"a": 2.69, "c": 25.366}, "sites": [["Fe", "3a", 0, 0, 0], ["Ir", "6c", 0, 0, 0.2513], ["Cu", "3b", 0, 0, 0.5]], "relaxed_in": "r²SCAN", "starting_structure": "a calculated one from the Alexandria database"}, "values": {"log_moment_slope_with_log_volume": 1.12, "hydrostatic_bulk_modulus_GPa": 248}, "ground_state": {"method": "r²SCAN", "program": "dft", "energy_above_hull_meV_per_atom": 76, "magnetic_order": "antiferromagnetic"}, "notes_on_the_results": {"notes": ["With 2% less and more volume (steps of 0.02 in ln V), and the shape and atoms relaxed, in the same magnetic order, the pressure changes by +5.20 and −4.70 GPa, which is a bulk modulus of 248 GPa. Each 1% of volume changes a by 0.32% and c by 0.35%.", "The integral of the spin density's size, which is 0.95 μB per atom, changes by −2.23% when squeezed and by +2.25% when stretched, so d ln m/d ln V is 1.12."]}, "run_times": {"this_property": ["r²SCAN relaxation in a fixed cell, 7 runs (8 atoms, 841 k-points, spin-polarised): from 12 s to 36 s (both of those: 3 steps) on 16 vCPUs, summing to 2.5 min."]}}